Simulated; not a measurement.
{"series": "The ions of PdX2, in the gas", "what_changes": "the ligand X", "about": "These values are gathered from the members' own records, and the series may have further members that aren't given here. A pair of members is compared in the methods that have both. The methods disagree on it if two put it in opposite orders, each by more than any stated margin, and it's otherwise too close to tell if one is within that margin. Signs are counted likewise. A percentage is null where the mean size is within the margin. Agreement between methods doesn't show that they're right.", "quantities": [{"quantity": "the vertical ionisation energy, in eV", "methods_and_checks": ["Single points in PySCF, in a triple-zeta basis with diffuse functions (quadruple zeta for CCSD(T)), on ωB97X-D3(BJ) structures, with a shared spin–orbit shift and, unless the value is vertical, zero-point energy. A member may never have been made. The check that follows covers only the members that are marked as within it. On 24 measured vertical ionisation energies of transition metals' compounds (d⁰ and d¹⁰ halides and oxides, metallocenes and two carbonyls), ωB97M-V is off by a mean of 0.22 eV (2.3%), which passes the limit of 5% that was set beforehand, as do its trends."], "members": [{"member": "PdCp2 (X = Cp)", "note": "The methods disagree on the spin of PdCp2: the singlet is lower in B2GP-PLYP-D3(BJ), by up to 0.18 eV. The relaxed PdCp2 is taken as the triplet in every method.", "ωB97M-V": 6.31, "PBE0-D3(BJ)": 6.14, "r²SCAN-D4": 6.02, "B2GP-PLYP-D3(BJ)": 5.84}, {"member": "Pd(allyl)2 (X = allyl, allyl)", "note": "In the reference determinant of B2GP-PLYP-D3(BJ), Pd(allyl)2⁺ at the neutral's structure is a mixture of spins (⟨S²⟩ is 0.95, against 0.75 for a pure doublet), which makes B2GP-PLYP-D3(BJ) less sure.", "ωB97M-V": 7.7, "PBE0-D3(BJ)": 7.61, "r²SCAN-D4": 7.59, "B2GP-PLYP-D3(BJ)": 7.84, "CCSD(T)": 7.74}, {"member": "PdH2 (X = H)", "note": "In the reference determinant of CCSD(T), PdH2⁺ at the neutral's structure is a mixture of spins (⟨S²⟩ is 0.93, against 0.75 for a pure doublet), which makes CCSD(T) and B2GP-PLYP-D3(BJ) less sure. One start of PdH2 rearranged or fell apart, and ended 1.8 eV lower in the search's def2-SVP. The values are for the intact form.", "ωB97M-V": 9.24, "PBE0-D3(BJ)": 9.25, "r²SCAN-D4": 9.22, "B2GP-PLYP-D3(BJ)": 9.42, "CCSD(T)": 8.97}, {"member": "PdMe2 (X = Me)", "ωB97M-V": 8.25, "PBE0-D3(BJ)": 8.24, "r²SCAN-D4": 8.22, "B2GP-PLYP-D3(BJ)": 8.35, "CCSD(T)": 8.39}, {"member": "PdF2 (X = F)", "note": "The singlet of PdF2 lies too close to its triplet to be sure of its spin.", "ωB97M-V": 11.85, "PBE0-D3(BJ)": 11.59, "r²SCAN-D4": 11.16, "B2GP-PLYP-D3(BJ)": 11.56, "CCSD(T)": 11.74}, {"member": "PdCl2 (X = Cl)", "ωB97M-V": 10.62, "PBE0-D3(BJ)": 10.38, "r²SCAN-D4": 10.05, "B2GP-PLYP-D3(BJ)": 10.65, "CCSD(T)": 10.6}, {"member": "PdBr2 (X = Br)", "note": "In the reference determinant of CCSD(T), PdBr2⁺ at the neutral's structure is a mixture of spins (⟨S²⟩ is 1.13, against 0.75 for a pure doublet), which makes CCSD(T) and B2GP-PLYP-D3(BJ) less sure.", "ωB97M-V": 9.76, "PBE0-D3(BJ)": 9.56, "r²SCAN-D4": 9.33, "B2GP-PLYP-D3(BJ)": 10.12, "CCSD(T)": 9.76}, {"member": "PdI2 (X = I)", "ωB97M-V": 8.91, "PBE0-D3(BJ)": 8.68, "r²SCAN-D4": 8.49, "B2GP-PLYP-D3(BJ)": 8.84, "CCSD(T)": 8.76}, {"member": "Pd(OH)2 (X = OH, hydroxo)", "note": "In ωB97M-V, Pd(OH)2⁺ at the neutral's structure is a mixture of spins (⟨S²⟩ is 1.51, against 0.75 for a pure doublet), and no energy is corrected for that.", "ωB97M-V": 9.94, "PBE0-D3(BJ)": 9.86, "r²SCAN-D4": 9.78, "B2GP-PLYP-D3(BJ)": 10.24, "CCSD(T)": 10.06}, {"member": "Pd(O2CH)2 (X = O2CH, formato)", "ωB97M-V": 10.26, "PBE0-D3(BJ)": 9.97, "r²SCAN-D4": 9.7, "B2GP-PLYP-D3(BJ)": 10.1, "CCSD(T)": 10.2}, {"member": "Pd(OAc)2 (X = OAc, acetato)", "ωB97M-V": 9.63, "PBE0-D3(BJ)": 9.31, "r²SCAN-D4": 9.04, "B2GP-PLYP-D3(BJ)": 9.46}, {"member": "Pd(acac)2 (X = acac, acetylacetonato)", "ωB97M-V": 8.12, "PBE0-D3(BJ)": 7.65, "r²SCAN-D4": 7.33, "B2GP-PLYP-D3(BJ)": 8.19}, {"member": "Pd(hfac)2 (X = hfac, hexafluoroacetylacetonato)", "ωB97M-V": 9.78, "PBE0-D3(BJ)": 9.34, "r²SCAN-D4": 8.99, "B2GP-PLYP-D3(BJ)": 9.96}], "agreement": {"margin": 0.05, "all methods": {"on_each_member's_sign": {"agree": 13, "disagree": 0}, "on_each_pair's_order": {"agree": 71, "disagree": 4, "too_close_to_tell": 3}}, "PBE0-D3(BJ) against ωB97M-V": {"on_each_member's_sign": {"agree": 13, "disagree": 0}, "on_each_pair's_order": {"agree": 75, "disagree": 0, "too_close_to_tell": 3}, "mean_difference": -0.215, "mean_absolute_difference_as_percent_of_the_mean_size": 2.3, "mean_absolute_difference_in_changes_between_members_as_percent_of_their_mean_size": 10.7}, "r²SCAN-D4 against ωB97M-V": {"on_each_member's_sign": {"agree": 13, "disagree": 0}, "on_each_pair's_order": {"agree": 72, "disagree": 4, "too_close_to_tell": 2}, "mean_difference": -0.419, "mean_absolute_difference_as_percent_of_the_mean_size": 4.5, "mean_absolute_difference_in_changes_between_members_as_percent_of_their_mean_size": 20.0}, "B2GP-PLYP-D3(BJ) against ωB97M-V": {"on_each_member's_sign": {"agree": 13, "disagree": 0}, "on_each_pair's_order": {"agree": 74, "disagree": 1, "too_close_to_tell": 3}, "mean_difference": 0.0154, "mean_absolute_difference_as_percent_of_the_mean_size": 2.1, "mean_absolute_difference_in_changes_between_members_as_percent_of_their_mean_size": 17.0}, "CCSD(T) against ωB97M-V": {"on_each_member's_sign": {"agree": 9, "disagree": 0}, "on_each_pair's_order": {"agree": 36, "disagree": 0}, "mean_difference": -0.0344, "mean_absolute_difference_as_percent_of_the_mean_size": 1.1, "mean_absolute_difference_in_changes_between_members_as_percent_of_their_mean_size": 10.4}}}, {"quantity": "the adiabatic ionisation energy, in eV", "methods_and_checks": ["Single points in PySCF, in a triple-zeta basis with diffuse functions (quadruple zeta for CCSD(T)), on ωB97X-D3(BJ) structures, with a shared spin–orbit shift and, unless the value is vertical, zero-point energy. A member may never have been made. Each ion has the lowest form that any start reached. Other isomers weren't searched for, and may lie lower. The check that follows covers only the members that are marked as within it. On 23 measured adiabatic ionisation energies of transition metals' compounds (small oxides, carbonyls, Cp compounds and three monofluorides), ωB97M-V is off by a mean of 0.22 eV (2.9%), which passes the limit of 5% that was set beforehand, as do its trends."], "members": [{"member": "PdCp2 (X = Cp)", "note": "The methods disagree on the spin of PdCp2: the singlet is lower in B2GP-PLYP-D3(BJ), by up to 0.18 eV. The relaxed PdCp2 is taken as the triplet in every method. PdCp2⁺ keeps 1 imaginary mode, of up to 82i cm⁻¹, which pushing the atoms that way didn't remove.", "ωB97M-V": 6.03, "PBE0-D3(BJ)": 5.9, "r²SCAN-D4": 5.87, "B2GP-PLYP-D3(BJ)": 5.63}, {"member": "Pd(allyl)2 (X = allyl, allyl)", "note": "In the reference determinant of B2GP-PLYP-D3(BJ), Pd(allyl)2⁺ is a mixture of spins (⟨S²⟩ is 0.94, against 0.75 for a pure doublet), which makes B2GP-PLYP-D3(BJ) less sure.", "ωB97M-V": 7.35, "PBE0-D3(BJ)": 7.29, "r²SCAN-D4": 7.24, "B2GP-PLYP-D3(BJ)": 7.51, "CCSD(T)": 7.43}, {"member": "PdH2 (X = H)", "note": "PdH2⁺ has 1 new H–H contact at a bonding distance (0.79 Å). So this value isn't comparable with an intact ion's. One start of PdH2 rearranged or fell apart, and ended 1.8 eV lower in the search's def2-SVP. The values are for the intact form.", "ωB97M-V": 6.51, "PBE0-D3(BJ)": 6.77, "r²SCAN-D4": 7.16, "B2GP-PLYP-D3(BJ)": 6.59, "CCSD(T)": 6.61}, {"member": "PdMe2 (X = Me)", "ωB97M-V": 8.17, "PBE0-D3(BJ)": 8.15, "r²SCAN-D4": 8.13, "B2GP-PLYP-D3(BJ)": 8.24, "CCSD(T)": 8.29}, {"member": "PdF2 (X = F)", "note": "The singlet of PdF2 lies too close to its triplet to be sure of its spin. The doublet of PdF2⁺ lies too close to its quartet to be sure of its spin.", "ωB97M-V": 11.64, "PBE0-D3(BJ)": 11.4, "r²SCAN-D4": 11.05, "B2GP-PLYP-D3(BJ)": 11.42, "CCSD(T)": 11.56}, {"member": "PdCl2 (X = Cl)", "ωB97M-V": 10.61, "PBE0-D3(BJ)": 10.34, "r²SCAN-D4": 10.03, "B2GP-PLYP-D3(BJ)": 10.62, "CCSD(T)": 10.57}, {"member": "PdBr2 (X = Br)", "note": "PdBr2⁺ has 1 new Br–Br contact at a bonding distance (2.29 Å). So this value isn't comparable with an intact ion's. In r²SCAN-D4 the adiabatic ionisation energy is above the vertical one, by up to 0.13 eV in electronic energy, which a method's own lowest structures and states couldn't give. These are single points on ωB97X-D3(BJ)'s, so at least one of the two values is poor there.", "ωB97M-V": 9.07, "PBE0-D3(BJ)": 9.24, "r²SCAN-D4": 9.57, "B2GP-PLYP-D3(BJ)": 9.45, "CCSD(T)": 9.38}, {"member": "PdI2 (X = I)", "note": "PdI2⁺ has 1 new I–I contact at a bonding distance (2.66 Å). So this value isn't comparable with an intact ion's.", "ωB97M-V": 8.43, "PBE0-D3(BJ)": 8.5, "r²SCAN-D4": 8.71, "B2GP-PLYP-D3(BJ)": 8.84, "CCSD(T)": 8.66}, {"member": "Pd(OH)2 (X = OH, hydroxo)", "ωB97M-V": 9.68, "PBE0-D3(BJ)": 9.56, "r²SCAN-D4": 9.44, "B2GP-PLYP-D3(BJ)": 9.99, "CCSD(T)": 9.84}, {"member": "Pd(O2CH)2 (X = O2CH, formato)", "ωB97M-V": 10.16, "PBE0-D3(BJ)": 9.89, "r²SCAN-D4": 9.66, "B2GP-PLYP-D3(BJ)": 10.03, "CCSD(T)": 10.12}, {"member": "Pd(OAc)2 (X = OAc, acetato)", "ωB97M-V": 9.51, "PBE0-D3(BJ)": 9.2, "r²SCAN-D4": 8.97, "B2GP-PLYP-D3(BJ)": 9.36}, {"member": "Pd(acac)2 (X = acac, acetylacetonato)", "note": "In r²SCAN-D4 the adiabatic ionisation energy is above the vertical one, by up to 0.12 eV in electronic energy, which a method's own lowest structures and states couldn't give. These are single points on ωB97X-D3(BJ)'s, so at least one of the two values is poor there.", "ωB97M-V": 7.83, "PBE0-D3(BJ)": 7.64, "r²SCAN-D4": 7.4, "B2GP-PLYP-D3(BJ)": 7.88}, {"member": "Pd(hfac)2 (X = hfac, hexafluoroacetylacetonato)", "ωB97M-V": 9.47, "PBE0-D3(BJ)": 9.28, "r²SCAN-D4": 9.04, "B2GP-PLYP-D3(BJ)": 9.6}], "agreement": {"margin": 0.05, "all methods": {"on_each_member's_sign": {"agree": 13, "disagree": 0}, "on_each_pair's_order": {"agree": 73, "disagree": 3, "too_close_to_tell": 2}}, "PBE0-D3(BJ) against ωB97M-V": {"on_each_member's_sign": {"agree": 13, "disagree": 0}, "on_each_pair's_order": {"agree": 75, "disagree": 0, "too_close_to_tell": 3}, "mean_difference": -0.1, "mean_absolute_difference_as_percent_of_the_mean_size": 2.0, "mean_absolute_difference_in_changes_between_members_as_percent_of_their_mean_size": 10.7}, "r²SCAN-D4 against ωB97M-V": {"on_each_member's_sign": {"agree": 13, "disagree": 0}, "on_each_pair's_order": {"agree": 74, "disagree": 3, "too_close_to_tell": 1}, "mean_difference": -0.168, "mean_absolute_difference_as_percent_of_the_mean_size": 4.4, "mean_absolute_difference_in_changes_between_members_as_percent_of_their_mean_size": 24.7}, "B2GP-PLYP-D3(BJ) against ωB97M-V": {"on_each_member's_sign": {"agree": 13, "disagree": 0}, "on_each_pair's_order": {"agree": 75, "disagree": 1, "too_close_to_tell": 2}, "mean_difference": 0.0538, "mean_absolute_difference_as_percent_of_the_mean_size": 2.2, "mean_absolute_difference_in_changes_between_members_as_percent_of_their_mean_size": 14.5}, "CCSD(T) against ωB97M-V": {"on_each_member's_sign": {"agree": 9, "disagree": 0}, "on_each_pair's_order": {"agree": 36, "disagree": 0}, "mean_difference": 0.0933, "mean_absolute_difference_as_percent_of_the_mean_size": 1.4, "mean_absolute_difference_in_changes_between_members_as_percent_of_their_mean_size": 7.9}}}, {"quantity": "the adiabatic electron affinity, in eV", "methods_and_checks": ["Single points in PySCF, in a triple-zeta basis with diffuse functions (quadruple zeta for CCSD(T)), on ωB97X-D3(BJ) structures, with a shared spin–orbit shift and, unless the value is vertical, zero-point energy. A member may never have been made. Each ion has the lowest form that any start reached. Other isomers weren't searched for, and may lie lower. The check that follows covers only the members that are marked as within it. On 36 measured adiabatic electron affinities of transition metals' compounds (mostly oxides and carbonyls, with only two halides), ωB97M-V is off by a mean of 0.20 eV (9.8%), which passes the limit of 12% that was set beforehand, as do its trends."], "members": [{"member": "PdCp2 (X = Cp)", "note": "PdCp2⁻ has 2 stretched or broken Pd–C bonds (3.02, 3.03 Å). So this value isn't comparable with an intact ion's. The methods disagree on the spin of PdCp2: the singlet is lower in B2GP-PLYP-D3(BJ), by up to 0.18 eV. The relaxed PdCp2 is taken as the triplet in every method.", "ωB97M-V": 1.42, "PBE0-D3(BJ)": 1.38, "r²SCAN-D4": 1.36, "B2GP-PLYP-D3(BJ)": 1.37}, {"member": "Pd(allyl)2 (X = allyl, allyl)", "note": "In ωB97M-V the anion lies above the neutral and a free electron, so it's at best metastable.", "ωB97M-V": -0.06, "PBE0-D3(BJ)": -0.04, "r²SCAN-D4": 0.04, "B2GP-PLYP-D3(BJ)": -0.19, "CCSD(T)": -0.11}, {"member": "PdH2 (X = H)", "note": "One start of PdH2 rearranged or fell apart, and ended 1.8 eV lower in the search's def2-SVP. The values are for the intact form.", "ωB97M-V": 2.28, "PBE0-D3(BJ)": 2.14, "r²SCAN-D4": 2.08, "B2GP-PLYP-D3(BJ)": 2.17, "CCSD(T)": 2.29}, {"member": "PdMe2 (X = Me)", "ωB97M-V": 0.88, "PBE0-D3(BJ)": 0.71, "r²SCAN-D4": 0.53, "B2GP-PLYP-D3(BJ)": 0.54, "CCSD(T)": 0.68}, {"member": "PdF2 (X = F)", "note": "The singlet of PdF2 lies too close to its triplet to be sure of its spin.", "ωB97M-V": 3.52, "PBE0-D3(BJ)": 3.3, "r²SCAN-D4": 3.11, "B2GP-PLYP-D3(BJ)": 3.58, "CCSD(T)": 3.52}, {"member": "PdCl2 (X = Cl)", "ωB97M-V": 4.23, "PBE0-D3(BJ)": 3.91, "r²SCAN-D4": 3.69, "B2GP-PLYP-D3(BJ)": 4.19, "CCSD(T)": 4.17}, {"member": "PdBr2 (X = Br)", "ωB97M-V": 4.3, "PBE0-D3(BJ)": 4.09, "r²SCAN-D4": 3.88, "B2GP-PLYP-D3(BJ)": 3.99, "CCSD(T)": 4.09}, {"member": "PdI2 (X = I)", "ωB97M-V": 4.08, "PBE0-D3(BJ)": 3.85, "r²SCAN-D4": 3.69, "B2GP-PLYP-D3(BJ)": 3.59, "CCSD(T)": 3.77}, {"member": "Pd(OH)2 (X = OH, hydroxo)", "ωB97M-V": 2.46, "PBE0-D3(BJ)": 2.29, "r²SCAN-D4": 2.27, "B2GP-PLYP-D3(BJ)": 2.55, "CCSD(T)": 2.63}, {"member": "Pd(O2CH)2 (X = O2CH, formato)", "ωB97M-V": 2.6, "PBE0-D3(BJ)": 2.43, "r²SCAN-D4": 2.23, "B2GP-PLYP-D3(BJ)": 2.57, "CCSD(T)": 2.4}, {"member": "Pd(OAc)2 (X = OAc, acetato)", "ωB97M-V": 2.16, "PBE0-D3(BJ)": 1.97, "r²SCAN-D4": 1.76, "B2GP-PLYP-D3(BJ)": 2.11}, {"member": "Pd(acac)2 (X = acac, acetylacetonato)", "ωB97M-V": 1.17, "PBE0-D3(BJ)": 0.97, "r²SCAN-D4": 0.78, "B2GP-PLYP-D3(BJ)": 1.06}, {"member": "Pd(hfac)2 (X = hfac, hexafluoroacetylacetonato)", "ωB97M-V": 2.87, "PBE0-D3(BJ)": 2.66, "r²SCAN-D4": 2.48, "B2GP-PLYP-D3(BJ)": 2.8}], "agreement": {"margin": 0.05, "all methods": {"on_each_member's_sign": {"agree": 12, "disagree": 0, "too_close_to_tell": 1}, "on_each_pair's_order": {"agree": 74, "disagree": 2, "too_close_to_tell": 2}}, "PBE0-D3(BJ) against ωB97M-V": {"on_each_member's_sign": {"agree": 12, "disagree": 0, "too_close_to_tell": 1}, "on_each_pair's_order": {"agree": 78, "disagree": 0}, "mean_difference": -0.173, "mean_absolute_difference_as_percent_of_the_mean_size": 7.1, "mean_absolute_difference_in_changes_between_members_as_percent_of_their_mean_size": 5.7}, "r²SCAN-D4 against ωB97M-V": {"on_each_member's_sign": {"agree": 12, "disagree": 0, "too_close_to_tell": 1}, "on_each_pair's_order": {"agree": 76, "disagree": 0, "too_close_to_tell": 2}, "mean_difference": -0.308, "mean_absolute_difference_as_percent_of_the_mean_size": 13.1, "mean_absolute_difference_in_changes_between_members_as_percent_of_their_mean_size": 11.5}, "B2GP-PLYP-D3(BJ) against ωB97M-V": {"on_each_member's_sign": {"agree": 13, "disagree": 0}, "on_each_pair's_order": {"agree": 75, "disagree": 1, "too_close_to_tell": 2}, "mean_difference": -0.122, "mean_absolute_difference_as_percent_of_the_mean_size": 5.9, "mean_absolute_difference_in_changes_between_members_as_percent_of_their_mean_size": 11.3}, "CCSD(T) against ωB97M-V": {"on_each_member's_sign": {"agree": 9, "disagree": 0}, "on_each_pair's_order": {"agree": 34, "disagree": 2}, "mean_difference": -0.0944, "mean_absolute_difference_as_percent_of_the_mean_size": 5.0, "mean_absolute_difference_in_changes_between_members_as_percent_of_their_mean_size": 9.7}}}, {"quantity": "the peak of the total cross section for ionisation by electrons, in Å²", "methods_and_checks": ["The binary-encounter-Bethe (BEB) model, on PySCF's Hartree–Fock orbitals with its threshold moved to DFT's ionisation energy, or on G₀W₀'s levels from ωB97X-D3(BJ). Both have core potentials beyond Ne. On 1 measured peak cross section of a transition metal's compound, BEB on Hartree–Fock's levels is off by 0.30 Å² (2.0%), but that is too few to judge."], "members": [{"member": "PdCp2 (X = Cp)", "note": "The methods disagree on the spin of PdCp2: the singlet is lower in B2GP-PLYP-D3(BJ), by up to 0.18 eV. The relaxed PdCp2 is taken as the triplet in every method.", "BEB on Hartree–Fock's levels": 27.1, "BEB on G₀W₀'s levels": 32.2}, {"member": "Pd(allyl)2 (X = allyl, allyl)", "BEB on Hartree–Fock's levels": 20.0, "BEB on G₀W₀'s levels": 23.9}, {"member": "PdH2 (X = H)", "note": "One start of PdH2 rearranged or fell apart, and ended 1.8 eV lower in the search's def2-SVP. The values are for the intact form.", "BEB on Hartree–Fock's levels": 5.92, "BEB on G₀W₀'s levels": 7.22}, {"member": "PdMe2 (X = Me)", "BEB on Hartree–Fock's levels": 12.1, "BEB on G₀W₀'s levels": 14.2}, {"member": "PdF2 (X = F)", "note": "The singlet of PdF2 lies too close to its triplet to be sure of its spin.", "BEB on Hartree–Fock's levels": 6.13, "BEB on G₀W₀'s levels": 7.77}, {"member": "PdCl2 (X = Cl)", "BEB on Hartree–Fock's levels": 10.3, "BEB on G₀W₀'s levels": 12.4}, {"member": "PdBr2 (X = Br)", "BEB on Hartree–Fock's levels": 12.8, "BEB on G₀W₀'s levels": 14.6}, {"member": "PdI2 (X = I)", "BEB on Hartree–Fock's levels": 15.3, "BEB on G₀W₀'s levels": 17.2}, {"member": "Pd(OH)2 (X = OH, hydroxo)", "BEB on Hartree–Fock's levels": 8.18, "BEB on G₀W₀'s levels": 10.3}, {"member": "Pd(O2CH)2 (X = O2CH, formato)", "BEB on Hartree–Fock's levels": 13.2, "BEB on G₀W₀'s levels": 15.8}, {"member": "Pd(OAc)2 (X = OAc, acetato)", "BEB on Hartree–Fock's levels": 18.2, "BEB on G₀W₀'s levels": 21.6}, {"member": "Pd(acac)2 (X = acac, acetylacetonato)", "BEB on Hartree–Fock's levels": 31.9, "BEB on G₀W₀'s levels": 38.8}, {"member": "Pd(hfac)2 (X = hfac, hexafluoroacetylacetonato)", "BEB on Hartree–Fock's levels": 33.0}], "agreement": {"BEB on G₀W₀'s levels against BEB on Hartree–Fock's levels": {"on_each_member's_sign": {"agree": 12, "disagree": 0}, "on_each_pair's_order": {"agree": 66, "disagree": 0}, "mean_difference": 2.9, "mean_absolute_difference_as_percent_of_the_mean_size": 19.2, "mean_absolute_difference_in_changes_between_members_as_percent_of_their_mean_size": 19.2}}}, {"quantity": "the mean static electronic polarisability, in Å³", "methods_and_checks": ["ωB97M-V without its VV10 term, in PySCF, with all electrons in x2c-TZVPPall and diffuse functions. The polarisability is the electronic part alone, from the dipole in small static fields. The check that follows covers only the members that are marked as within it. On 16 measured polarisabilities (of hydrides, halides, three metallocenes and OsO4), ωB97M-V is off by a mean of 0.31 Å³ (3.6%), which passes the limit of 6% that was set beforehand, as do its trends."], "members": [{"member": "PdCp2 (X = Cp)", "note": "The methods disagree on the spin of PdCp2: the singlet is lower in B2GP-PLYP-D3(BJ), by up to 0.18 eV. The relaxed PdCp2 is taken as the triplet in every method.", "ωB97M-V": 22.6}, {"member": "Pd(allyl)2 (X = allyl, allyl)", "ωB97M-V": 16.4}, {"member": "PdH2 (X = H)", "note": "One start of PdH2 rearranged or fell apart, and ended 1.8 eV lower in the search's def2-SVP. The values are for the intact form.", "ωB97M-V": 5.67}, {"member": "PdMe2 (X = Me)", "ωB97M-V": 9.78}, {"member": "PdF2 (X = F)", "note": "The singlet of PdF2 lies too close to its triplet to be sure of its spin.", "ωB97M-V": 4.67}, {"member": "PdCl2 (X = Cl)", "ωB97M-V": 11.7}, {"member": "PdBr2 (X = Br)", "ωB97M-V": 11.8}, {"member": "PdI2 (X = I)", "ωB97M-V": 15.4}, {"member": "Pd(OH)2 (X = OH, hydroxo)", "ωB97M-V": 7.48}, {"member": "Pd(O2CH)2 (X = O2CH, formato)", "ωB97M-V": 9.82}, {"member": "Pd(OAc)2 (X = OAc, acetato)", "ωB97M-V": 14.1}, {"member": "Pd(acac)2 (X = acac, acetylacetonato)", "ωB97M-V": 26.9}, {"member": "Pd(hfac)2 (X = hfac, hexafluoroacetylacetonato)", "ωB97M-V": 27.6}]}]}